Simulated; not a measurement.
{"formula": "Pb2TiO(SeO3)2ClF", "space_group": "P2_1", "property": "band gap", "method": {"name": "HSE06, without phonons or spin–orbit coupling, but for the values that name the coupling", "program": "dft", "known_error": "In our tests on 25 oxides of early transition metals to which it gave 2 to 4 eV, HSE06 missed the measured gap, mostly an edge of absorption, by 0.4 eV on average, and was usually too wide."}, "notes": ["HSE06's band edges were sought on its k-mesh, at points where the ground state's bands lie at or near their edges, and where its own levels pointed to a narrower gap. So a place that symmetry doesn't fix is usually taken from those bands, and is only rough.", "The change that spin–orbit coupling makes to the gap is from HSE06 made self-consistent with it.", "In our tests on five halides of Tl or Pb, HSE06's gap with the coupling was 0.4 to 1.0 eV narrower than the measured one.", "Coordinates of k are in the reciprocal axes of the conventional cell."], "values": {"band_gap_eV": 3.74, "gap_type": "indirect", "valence_top_at": "near k = (0, 0.28, 0.5)", "conduction_bottom_at": "Γ", "least_direct_gap_eV": 3.82, "least_direct_gap_at": "zone-boundary point k = (0, 0, 0.5)", "band_gap_with_spin_orbit_eV": 3.73, "least_direct_gap_with_spin_orbit_eV": 3.82}, "measured": ["Measured: band gap 3.34 eV (monoclinic)."], "structure": {"cell": {"a": 8.363, "b": 5.38, "c": 10.792, "beta": 111.65}, "sites": [["Pb", "2a", 0.1668, 0, 0.1889], ["Pb", "2a", 0.2944, 0.5405, 0.5033], ["Ti", "2a", 0.3492, 0.5441, 0.9555], ["Se", "2a", 0.125, 0.0386, 0.8073], ["Se", "2a", 0.4902, 0.5451, 0.278], ["Cl", "2a", 0.1238, 0.0624, 0.4465], ["O", "2a", 0.0886, 0.5904, 0.2651], ["O", "2a", 0.1228, 0.7686, 0.892], ["O", "2a", 0.1689, 0.2599, 0.9312], ["O", "2a", 0.3246, 0.6095, 0.1293], ["O", "2a", 0.4169, 0.2965, 0.337], ["O", "2a", 0.4414, 0.7715, 0.3701], ["O", "2a", 0.4714, 0.8382, 0.9637], ["F", "2a", 0.3241, 0.4824, 0.7772]], "relaxed_in": "r²SCAN", "starting_structure": "a measured one from the Crystallography Open Database"}, "ground_state": {"method": "r²SCAN", "program": "dft", "energy_above_hull_meV_per_atom": 0, "band_gap_eV": 2.79, "band_gap_with_spin_orbit_eV": 2.79, "magnetic_order": "none"}, "run_times": {"this_property": ["HSE06 single point with band energies, 2 runs (28 atoms): 54 s (12 k-points, bands at 2 k-points) and 1.9 min (30 k-points, bands at 7 k-points) on 16 vCPUs (AMD EPYC).", "HSE06+SOC single point with band energies (28 atoms, 12 k-points, bands at 2 k-points): 3.6 min on 32 vCPUs (AMD EPYC).", "Together these used 2.6 vCPU-hours."]}}